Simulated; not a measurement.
{"material": "amorphous SiO₂/largely crystalline HfO₂ with an oxide layer of 50% In and 50% Sn", "family": "dipole layers between amorphous silica and largely crystalline hafnia", "design": {"dopant": "Sn", "codopant": "In", "share": 50}, "added_cations_1e14_per_cm2": {"In": 3.63, "Sn": 3.63}, "method": "Learned potentials made this structure. NEP89 quenched the two films, and PET-MAD relaxed them, and then, with every mass set to 25 u, melted the middle of the stack at 5000 K, held it at 3200 K for 4.5 ps, cooled it to 1400 K in 9 ps and then to 100 K, and relaxed it. r²SCAN at 500 eV (PAW, Γ point, dipole correction) then relaxed it for up to 12 steps, towards 0.12 eV/Å. Atoms tagged 0 stayed where the potentials put them, and those tagged 2 moved as one body. The undoped stacks' and crystalline oxides' values were calculated beforehand in the DFT code, with the same PAW files. A threshold shift is the vacuum step of a blank, which is the same stack with a layer of HfO₂, less this stack's.", "check_against_measurements": "This method missed its check: for six elements, differences between mean shifts were 0.32 V off, where 0.25 was allowed and predicting no change gives 0.44. That supports a large change's direction, and not its size. The other quantities are unchecked. No measured shift was compared for In. No measured shift was compared for Sn.", "limits": "There is no silicon channel, gate metal or fixed charge, and the layer was put at the interface by hand. The potentials have no explicit long-range electrostatics. PET-MAD's energies favour large dipoles more than r²SCAN's do, so it probably exaggerates differences between layers. The slab's free faces can set its gap. The melt's height is fixed by an assumed volume for each oxide, which the added thickness mostly repeats.", "note": "This is one small glass. Its step scatters from glass to glass by 0.6 to 1.2 V, depending on the layer, so only the mean of many is a prediction. A state's shares are as the DFT code divides it among the atoms, and another division would give other shares.", "zero_of_the_shifts": "The blank only adds HfO₂ to HfO₂, which should shift nothing, yet its vacuum step lies 0.26 ± 0.05 V from that of the stack with no layer, for an unknown cause. So the zero of these shifts is unsure by about that much, and those from the blank were mostly more negative than the measured ones. This layer's mean shift is negative from the blank and positive from the stack with no layer, so the calculation doesn't show which way it moves a threshold.", "threshold_shift_of_all_cells_V": {"mean": -0.106, "standard_error": 0.069, "cells": 125, "mean_from_the_stack_with_no_layer": 0.149}, "r2SCAN": {"vacuum_step_hafnia_less_silica_eV": -1.16, "slab_gap_eV": 2.524, "highest_filled_state_shares": {"O": 0.95, "Si": 0.01, "Hf": 0.03, "In": 0.01, "Sn": 0.0}, "lowest_empty_state_shares": {"O": 0.55, "Si": 0.03, "Hf": 0.04, "In": 0.2, "Sn": 0.18}, "threshold_shift_V": -0.67, "largest_force_left_eV_per_angstrom": 0.095, "dopants": {"In": {"effective_coordination_number": 4.55, "oxygen_bond_angstrom": 2.106, "share_of_its_oxygens_on_Si": 0.56, "share_of_its_oxygens_on_Hf": 0.39}, "Sn": {"effective_coordination_number": 5.35, "oxygen_bond_angstrom": 2.047, "share_of_its_oxygens_on_Si": 0.3, "share_of_its_oxygens_on_Hf": 0.65}}, "Si_O_Si_bridges": 42, "oxygens_on_one_Si": 12, "O_O_bonds": 0}, "structure_from_the_learned_potentials": {"cell_angstrom": [10.5, 10.5, 29.0], "elements": "O O Si O O Si O O O O Si Si O Si O O Si Si Si O Si O O O Si Si O O O O Si Si O O O O Si O O O O O Si O Si Si O Si O O O O Si O O O O O O O O Si O Si Si Si O O Si O O O O O Hf O O O O O O Hf Hf Hf Hf O Hf Hf O O O O O O O Hf O Hf O O O O O O Hf O Hf Hf O O Hf O Hf O O O O O Hf Hf Hf O O Hf O O O Hf O O O Hf Hf O O Hf O O O O Hf Hf O O O In Sn Sn O O O In O O O Sn In O O O In O Sn O O O", "tags": "1001110011011110011100101001010001101000000101000011000101100111111101012112212121111221111122222121122112221122212211111111222211122122121122221111111111111111111111", "positions_angstrom": [[7.238, 8.848, 12.783], [4.109, 6.675, 7.329], [1.584, 4.051, 7.852], [6.729, 1.07, 12.572], [7.243, 6.784, 11.104], [0.815, 4.311, 10.869], [2.352, 7.379, 5.576], [8.678, 5.124, 7.469], [3.567, 2.003, 10.344], [8.645, 3.118, 9.451], [1.629, 8.667, 6.296], [8.063, 7.559, 12.331], [8.918, 1.237, 14.146], [1.739, 8.928, 9.481], [9.419, 8.058, 11.576], [1.655, 8.47, 7.922], [7.398, 9.168, 8.385], [0.492, 9.337, 15.373], [9.381, 9.444, 10.754], [1.095, 0.241, 14.662], [3.836, 0.393, 6.154], [2.869, 3.189, 7.384], [3.515, 3.904, 12.333], [0.127, 3.354, 7.688], [2.612, 5.168, 12.795], [7.943, 5.652, 6.105], [7.91, 9.407, 5.285], [9.261, 0.245, 11.711], [6.96, 10.434, 7.465], [2.569, 10.274, 9.69], [5.672, 6.67, 7.749], [6.789, 10.482, 5.844], [5.194, 10.15, 5.604], [0.231, 9.359, 9.889], [0.842, 5.398, 16.592], [5.534, 3.272, 6.51], [8.304, 1.228, 12.611], [0.074, 8.82, 5.808], [6.182, 8.06, 8.444], [6.534, 6.389, 6.417], [7.602, 4.289, 5.233], [2.514, 9.981, 5.902], [3.943, 3.288, 6.155], [3.384, 6.61, 12.871], [9.007, 8.393, 6.011], [3.743, 7.471, 11.44], [3.984, 0.674, 7.759], [2.973, 6.073, 6.323], [8.116, 2.613, 7.136], [3.692, 1.853, 5.4], [9.745, 4.713, 10.974], [1.575, 4.343, 9.45], [9.042, 3.619, 7.984], [3.614, 4.779, 5.5], [7.008, 1.477, 5.2], [3.084, 1.345, 12.924], [8.846, 6.849, 5.458], [1.469, 5.51, 11.726], [8.553, 6.859, 13.731], [8.65, 8.45, 7.609], [5.913, 5.393, 8.717], [3.893, 0.648, 9.402], [6.895, 4.361, 10.925], [8.41, 3.757, 10.906], [2.906, 2.449, 11.771], [6.207, 5.742, 10.369], [2.509, 7.8, 10.421], [1.281, 2.883, 11.593], [7.038, 2.917, 5.97], [7.99, 9.539, 9.849], [1.665, 5.462, 7.074], [5.264, 10.498, 9.886], [0.444, 5.959, 23.794], [9.273, 6.18, 20.08], [10.123, 5.976, 18.204], [8.084, 7.701, 21.785], [5.363, 0.705, 21.98], [6.413, 7.482, 17.29], [8.128, 2.449, 23.74], [1.656, 9.722, 19.573], [0.438, 2.46, 23.799], [2.803, 7.886, 19.65], [7.774, 7.52, 19.706], [8.238, 4.041, 16.263], [2.726, 4.007, 19.639], [0.436, 9.462, 23.8], [6.836, 4.2, 23.367], [5.448, 9.41, 17.808], [9.253, 9.413, 20.191], [9.315, 9.392, 15.454], [8.711, 6.112, 16.25], [4.103, 9.46, 20.167], [8.084, 4.198, 21.782], [8.128, 9.446, 23.745], [5.363, 4.205, 21.977], [1.586, 7.711, 23.371], [0.113, 0.707, 21.983], [7.942, 0.611, 19.699], [2.834, 7.716, 21.784], [9.03, 4.195, 18.054], [7.154, 2.266, 16.111], [8.084, 0.697, 21.787], [5.363, 7.708, 21.979], [3.857, 6.057, 16.038], [10.326, 2.646, 18.498], [0.111, 7.71, 21.984], [4.248, 2.456, 22.266], [6.834, 7.701, 23.37], [6.668, 1.636, 18.652], [4.315, 0.625, 17.989], [1.584, 0.71, 23.374], [8.133, 5.945, 23.74], [9.499, 2.454, 22.268], [3.853, 9.636, 15.414], [5.687, 2.453, 23.794], [2.879, 9.462, 23.744], [6.761, 9.391, 19.321], [9.329, 2.158, 20.094], [5.152, 6.014, 17.949], [3.084, 0.698, 19.614], [7.579, 7.799, 15.609], [1.712, 2.057, 18.94], [3.595, 5.892, 19.804], [5.445, 2.516, 17.279], [2.835, 4.208, 21.781], [2.884, 5.96, 23.735], [2.882, 2.463, 23.743], [9.501, 5.954, 22.268], [4.304, 8.748, 12.217], [4.481, 2.087, 15.648], [1.062, 7.333, 18.841], [9.497, 9.457, 22.272], [6.833, 0.7, 23.371], [6.019, 7.326, 14.663], [5.691, 5.954, 23.791], [4.251, 5.957, 22.262], [6.316, 6.224, 19.544], [0.113, 4.205, 21.983], [0.856, 4.415, 19.08], [4.072, 7.905, 18.08], [1.589, 4.208, 23.369], [4.247, 9.457, 22.27], [5.686, 9.453, 23.798], [2.834, 0.714, 21.788], [3.998, 2.488, 20.157], [10.366, 6.103, 14.674], [3.092, 0.91, 14.89], [8.381, 0.641, 16.119], [3.728, 4.025, 17.793], [1.961, 2.653, 15.522], [6.874, 9.802, 16.352], [4.039, 7.739, 14.66], [9.246, 0.39, 18.073], [1.006, 9.476, 16.9], [9.059, 7.831, 18.065], [10.494, 9.197, 18.571], [0.14, 2.393, 14.566], [9.508, 4.151, 14.611], [4.741, 6.377, 10.752], [6.269, 4.46, 17.073], [5.903, 9.949, 11.712], [1.844, 4.995, 14.196], [2.57, 4.54, 16.077], [0.913, 7.939, 14.676], [8.65, 2.733, 12.102], [9.707, 2.283, 16.514]]}, "structure_after_r2SCAN": {"cell_angstrom": [10.5, 10.5, 29.0], "elements": "O O Si O O Si O O O O Si Si O Si O O Si Si Si O Si O O O Si Si O O O O Si Si O O O O Si O O O O O Si O Si Si O Si O O O O Si O O O O O O O O Si O Si Si Si O O Si O O O O O Hf O O O O O O Hf Hf Hf Hf O Hf Hf O O O O O O O Hf O Hf O O O O O O Hf O Hf Hf O O Hf O Hf O O O O O Hf Hf Hf O O Hf O O O Hf O O O Hf Hf O O Hf O O O O Hf Hf O O O In Sn Sn O O O In O O O Sn In O O O In O Sn O O O", "tags": "1001110011011110011100101001010001101000000101000011000101100111111101012112212121111221111122222121122112221122212211111111222211122122121122221111111111111111111111", "positions_angstrom": [[7.225, 8.755, 12.791], [4.109, 6.675, 7.329], [1.584, 4.051, 7.852], [6.664, 0.977, 12.465], [7.212, 6.796, 10.989], [0.759, 4.255, 10.834], [2.352, 7.379, 5.576], [8.678, 5.124, 7.469], [3.535, 1.976, 10.257], [8.61, 3.118, 9.438], [1.629, 8.667, 6.296], [8.039, 7.488, 12.245], [8.831, 1.056, 14.028], [1.741, 8.89, 9.479], [9.404, 8.015, 11.536], [1.655, 8.47, 7.922], [7.398, 9.168, 8.385], [0.382, 9.121, 15.177], [9.385, 9.4, 10.716], [1.024, -0.002, 14.455], [3.836, 0.393, 6.154], [2.869, 3.189, 7.384], [3.477, 3.811, 12.239], [0.127, 3.354, 7.688], [2.56, 5.053, 12.717], [7.943, 5.652, 6.105], [7.91, 9.407, 5.285], [9.264, 0.214, 11.64], [6.96, 10.434, 7.465], [2.607, 10.204, 9.709], [5.672, 6.67, 7.749], [6.789, 10.482, 5.844], [5.194, 10.15, 5.604], [0.24, 9.337, 9.874], [0.707, 5.162, 16.43], [5.534, 3.272, 6.51], [8.232, 1.138, 12.504], [0.074, 8.82, 5.808], [6.182, 8.06, 8.444], [6.534, 6.389, 6.417], [7.602, 4.289, 5.233], [2.514, 9.981, 5.902], [3.943, 3.288, 6.155], [3.312, 6.498, 12.819], [9.007, 8.393, 6.011], [3.682, 7.384, 11.413], [3.984, 0.674, 7.759], [2.973, 6.073, 6.323], [8.116, 2.613, 7.136], [3.692, 1.853, 5.4], [9.696, 4.669, 10.988], [1.56, 4.333, 9.445], [9.042, 3.619, 7.984], [3.614, 4.779, 5.5], [7.008, 1.477, 5.2], [3.009, 1.216, 12.789], [8.846, 6.849, 5.458], [1.41, 5.454, 11.684], [8.485, 6.673, 13.585], [8.65, 8.45, 7.609], [5.913, 5.393, 8.717], [3.905, 0.602, 9.387], [6.858, 4.352, 10.951], [8.358, 3.724, 10.899], [2.855, 2.367, 11.682], [6.174, 5.711, 10.35], [2.459, 7.715, 10.39], [1.226, 2.815, 11.529], [7.038, 2.917, 5.97], [7.98, 9.508, 9.848], [1.665, 5.462, 7.074], [5.273, 10.457, 9.876], [0.213, 5.69, 23.567], [9.05, 5.937, 19.839], [9.928, 5.736, 18.002], [7.853, 7.431, 21.558], [5.132, 0.436, 21.753], [6.245, 7.256, 17.084], [7.897, 2.179, 23.512], [1.462, 9.463, 19.367], [0.207, 2.19, 23.572], [2.621, 7.626, 19.421], [7.573, 7.311, 19.474], [8.08, 3.813, 16.058], [2.532, 3.744, 19.432], [0.206, 9.192, 23.573], [6.605, 3.93, 23.14], [5.251, 9.179, 17.547], [9.047, 9.145, 19.963], [9.21, 9.176, 15.237], [8.561, 5.876, 16.065], [3.896, 9.201, 19.936], [7.853, 3.928, 21.554], [7.897, 9.176, 23.518], [5.132, 3.936, 21.75], [1.355, 7.441, 23.144], [-0.118, 0.438, 21.756], [7.747, 0.355, 19.483], [2.603, 7.447, 21.557], [8.851, 3.95, 17.845], [7.022, 2.023, 15.939], [7.853, 0.427, 21.56], [5.132, 7.439, 21.752], [3.723, 5.801, 15.89], [10.143, 2.41, 18.312], [-0.12, 7.44, 21.757], [4.017, 2.186, 22.039], [6.603, 7.431, 23.143], [6.489, 1.401, 18.461], [4.142, 0.402, 17.772], [1.353, 0.44, 23.147], [7.902, 5.675, 23.513], [9.268, 2.185, 22.041], [3.789, 9.442, 15.332], [5.456, 2.184, 23.567], [2.648, 9.192, 23.517], [6.552, 9.161, 19.082], [9.129, 1.901, 19.886], [5.005, 5.78, 17.752], [2.894, 0.446, 19.385], [7.458, 7.592, 15.41], [1.528, 1.818, 18.734], [3.404, 5.637, 19.575], [5.303, 2.287, 17.085], [2.604, 3.938, 21.554], [2.654, 5.691, 23.508], [2.651, 2.194, 23.516], [9.27, 5.684, 22.041], [4.238, 8.662, 12.18], [4.389, 1.853, 15.431], [0.871, 7.095, 18.617], [9.266, 9.187, 22.044], [6.602, 0.431, 23.144], [5.89, 7.095, 14.48], [5.46, 5.684, 23.564], [4.02, 5.687, 22.035], [6.122, 6.007, 19.36], [-0.118, 3.935, 21.756], [0.666, 4.174, 18.887], [3.89, 7.668, 17.841], [1.358, 3.938, 23.142], [4.016, 9.188, 22.042], [5.455, 9.184, 23.57], [2.603, 0.445, 21.56], [3.8, 2.221, 19.943], [10.27, 5.885, 14.521], [2.981, 0.686, 14.73], [8.26, 0.412, 15.927], [3.576, 3.75, 17.601], [1.856, 2.415, 15.381], [6.756, 9.571, 16.14], [3.917, 7.524, 14.631], [9.066, 0.149, 17.867], [0.858, 9.296, 16.712], [8.869, 7.614, 17.82], [10.314, 8.952, 18.351], [0.051, 2.2, 14.411], [9.416, 3.948, 14.445], [4.703, 6.306, 10.743], [6.121, 4.23, 16.875], [5.858, 9.814, 11.69], [1.756, 4.786, 14.076], [2.428, 4.296, 15.937], [0.835, 7.71, 14.527], [8.58, 2.655, 12.052], [9.587, 2.053, 16.332]]}, "run_times": ["melt and quench of 2 cells with the learned potential PET-MAD, 64 runs (166 atoms): 2,500 to 6,075 s each on 4 vCPUs (AMD EPYC, Intel Xeon).", "r²SCAN relaxation, 127 runs (166 atoms): 131 to 1,155 s each on 16 vCPUs (AMD EPYC, Intel Xeon).", "HSE06 single point, 4 runs (166 atoms): 437 to 1,219 s each on 16 vCPUs (AMD EPYC, Intel Xeon)."]}